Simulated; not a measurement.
{"series": "NH₃ splitting across Si–CH₃ in amorphous films", "what_changes": "the film", "about": "These values are gathered from the members' own records, and the series may have further members that aren't given here. A pair of members is compared in the methods that have both. The methods disagree on it if two put it in opposite orders, each by more than any stated margin, and it's otherwise too close to tell if one is within that margin. Signs are counted likewise. A percentage is null where the mean size is within the margin. Agreement between methods doesn't show that they're right.", "quantities": [{"quantity": "the lowest top over the free gas, in eV", "methods_and_checks": ["Plane-wave PAW DFT in VASP 6.6.1, at Γ, in periodic amorphous cells with no surface, which a learned potential quenched or annealed and DFT relaxed. The learned potential PET-MAD searched the bonds, and r²SCAN+rVV10 repeated a few. The other methods are single points at its structures. A molecule H–Y splits across a bond M–X, to give M–Y and X–H. It reacts, with no second one to help it, and energies have no zero-point term. A top is a path's highest saddle, and its barrier counts from the lowest minimum found before it, inside the film. A lowest value is among the few bonds that DFT repeated, and a typical one is a mean over about three near the potential's median. Energies over the free gas include the strain of making room in a cell of fixed volume, which a surface would spare, and which can outweigh the bonds' own energies in a dense film or for a large molecule. At a metal, Y usually ends among several cations, of which M is only one and needn't be the nearest, so a film's different bonds can give much the same products. In a silicate X may have no second Si, so that the reaction there cuts no bridge between two Si. These reactions missed our thin check against measurements: the lowest energies of reaction were about 1.1 eV (530%) too low, the measured ones lay between our lowest and typical ones, and one of three orders was wrong. In small molecules all four functionals put such tops about 0.2 eV (15%) under CCSD(T)'s, so their agreement doesn't bound the error. A typical value is also unsure by about 0.2 eV (11 to 27%), from the choice of bonds. In films with a metal, a harder search moved values by up to 0.4 eV (about half their size), and a large molecule's typical ones by far more."], "members": [{"member": "hydrogenated amorphous silicon carbide (SiC:H) with 42% H", "r²SCAN+rVV10": 1.78, "r²SCAN": 2.08, "rev-vdW-DF2": 1.76, "PBE0-D3(BJ)": 1.78}, {"member": "hydrogenated amorphous silicon carbonitride (SiCN:H) with 39% H", "r²SCAN+rVV10": 1.52, "r²SCAN": 1.77, "rev-vdW-DF2": 1.47, "PBE0-D3(BJ)": 1.57}, {"member": "organosilicate glass (SiCOH) with one methyl group to each Si", "note": "Of the 6 bonds studied, the molecule splits at another bond first at 1.", "r²SCAN+rVV10": 1.67, "r²SCAN": 1.86, "rev-vdW-DF2": 1.62, "PBE0-D3(BJ)": 1.73}, {"member": "organosilicate glass (SiCOH) with one methyl group to three Si", "r²SCAN+rVV10": 1.83, "r²SCAN": 2.04, "rev-vdW-DF2": 1.88, "PBE0-D3(BJ)": 1.89}, {"member": "organosilicate glass (SiCOH) with two methyl groups to three Si", "r²SCAN+rVV10": 1.76, "r²SCAN": 1.98, "rev-vdW-DF2": 1.7, "PBE0-D3(BJ)": 1.85}, {"member": "porous organosilicate glass (SiCOH) with two methyl groups to three Si", "r²SCAN+rVV10": 1.93, "r²SCAN": 2.12, "rev-vdW-DF2": 1.89, "PBE0-D3(BJ)": 1.99}], "agreement": {"margin": 0.1, "all methods": {"on_each_member's_sign": {"agree": 6, "disagree": 0}, "on_each_pair's_order": {"agree": 7, "disagree": 0, "too_close_to_tell": 8}}, "r²SCAN against r²SCAN+rVV10": {"on_each_member's_sign": {"agree": 6, "disagree": 0}, "on_each_pair's_order": {"agree": 8, "disagree": 0, "too_close_to_tell": 7}, "mean_difference": 0.227, "mean_absolute_difference_as_percent_of_the_mean_size": 13.0, "mean_absolute_difference_in_changes_between_members_as_percent_of_their_mean_size": 29.0}, "rev-vdW-DF2 against r²SCAN+rVV10": {"on_each_member's_sign": {"agree": 6, "disagree": 0}, "on_each_pair's_order": {"agree": 10, "disagree": 0, "too_close_to_tell": 5}, "mean_difference": -0.0283, "mean_absolute_difference_as_percent_of_the_mean_size": 2.6, "mean_absolute_difference_in_changes_between_members_as_percent_of_their_mean_size": 25.5}, "PBE0-D3(BJ) against r²SCAN+rVV10": {"on_each_member's_sign": {"agree": 6, "disagree": 0}, "on_each_pair's_order": {"agree": 9, "disagree": 0, "too_close_to_tell": 6}, "mean_difference": 0.0533, "mean_absolute_difference_as_percent_of_the_mean_size": 3.1, "mean_absolute_difference_in_changes_between_members_as_percent_of_their_mean_size": 18.8}}}, {"quantity": "the barrier at the bond with the lowest top, in eV", "methods_and_checks": ["Plane-wave PAW DFT in VASP 6.6.1, at Γ, in periodic amorphous cells with no surface, which a learned potential quenched or annealed and DFT relaxed. The learned potential PET-MAD searched the bonds, and r²SCAN+rVV10 repeated a few. The other methods are single points at its structures. A molecule H–Y splits across a bond M–X, to give M–Y and X–H. It reacts, with no second one to help it, and energies have no zero-point term. A top is a path's highest saddle, and its barrier counts from the lowest minimum found before it, inside the film. A lowest value is among the few bonds that DFT repeated, and a typical one is a mean over about three near the potential's median. Energies over the free gas include the strain of making room in a cell of fixed volume, which a surface would spare, and which can outweigh the bonds' own energies in a dense film or for a large molecule. At a metal, Y usually ends among several cations, of which M is only one and needn't be the nearest, so a film's different bonds can give much the same products. In a silicate X may have no second Si, so that the reaction there cuts no bridge between two Si. These reactions missed our thin check against measurements: the lowest energies of reaction were about 1.1 eV (530%) too low, the measured ones lay between our lowest and typical ones, and one of three orders was wrong. In small molecules all four functionals put such tops about 0.2 eV (15%) under CCSD(T)'s, so their agreement doesn't bound the error. A typical value is also unsure by about 0.2 eV (11 to 27%), from the choice of bonds. In films with a metal, a harder search moved values by up to 0.4 eV (about half their size), and a large molecule's typical ones by far more."], "members": [{"member": "hydrogenated amorphous silicon carbide (SiC:H) with 42% H", "r²SCAN+rVV10": 1.98, "r²SCAN": 2.03, "rev-vdW-DF2": 1.87, "PBE0-D3(BJ)": 2.01}, {"member": "hydrogenated amorphous silicon carbonitride (SiCN:H) with 39% H", "r²SCAN+rVV10": 1.81, "r²SCAN": 1.84, "rev-vdW-DF2": 1.7, "PBE0-D3(BJ)": 1.88}, {"member": "organosilicate glass (SiCOH) with one methyl group to each Si", "note": "Of the 6 bonds studied, the molecule splits at another bond first at 1.", "r²SCAN+rVV10": 1.99, "r²SCAN": 1.97, "rev-vdW-DF2": 1.86, "PBE0-D3(BJ)": 1.99}, {"member": "organosilicate glass (SiCOH) with one methyl group to three Si", "r²SCAN+rVV10": 1.9, "r²SCAN": 1.87, "rev-vdW-DF2": 1.91, "PBE0-D3(BJ)": 1.88}, {"member": "organosilicate glass (SiCOH) with two methyl groups to three Si", "r²SCAN+rVV10": 1.47, "r²SCAN": 1.47, "rev-vdW-DF2": 1.36, "PBE0-D3(BJ)": 1.54}, {"member": "porous organosilicate glass (SiCOH) with two methyl groups to three Si", "r²SCAN+rVV10": 2.32, "r²SCAN": 2.36, "rev-vdW-DF2": 2.25, "PBE0-D3(BJ)": 2.37}], "agreement": {"margin": 0.1, "all methods": {"on_each_member's_sign": {"agree": 6, "disagree": 0}, "on_each_pair's_order": {"agree": 11, "disagree": 0, "too_close_to_tell": 4}}, "r²SCAN against r²SCAN+rVV10": {"on_each_member's_sign": {"agree": 6, "disagree": 0}, "on_each_pair's_order": {"agree": 11, "disagree": 0, "too_close_to_tell": 4}, "mean_difference": 0.0117, "mean_absolute_difference_as_percent_of_the_mean_size": 1.5, "mean_absolute_difference_in_changes_between_members_as_percent_of_their_mean_size": 12.5}, "rev-vdW-DF2 against r²SCAN+rVV10": {"on_each_member's_sign": {"agree": 6, "disagree": 0}, "on_each_pair's_order": {"agree": 11, "disagree": 0, "too_close_to_tell": 4}, "mean_difference": -0.0867, "mean_absolute_difference_as_percent_of_the_mean_size": 4.7, "mean_absolute_difference_in_changes_between_members_as_percent_of_their_mean_size": 16.8}, "PBE0-D3(BJ) against r²SCAN+rVV10": {"on_each_member's_sign": {"agree": 6, "disagree": 0}, "on_each_pair's_order": {"agree": 11, "disagree": 0, "too_close_to_tell": 4}, "mean_difference": 0.0333, "mean_absolute_difference_as_percent_of_the_mean_size": 2.1, "mean_absolute_difference_in_changes_between_members_as_percent_of_their_mean_size": 14.0}}}, {"quantity": "the lowest energy of reaction, in eV", "methods_and_checks": ["Plane-wave PAW DFT in VASP 6.6.1, at Γ, in periodic amorphous cells with no surface, which a learned potential quenched or annealed and DFT relaxed. The learned potential PET-MAD searched the bonds, and r²SCAN+rVV10 repeated a few. The other methods are single points at its structures. A molecule H–Y splits across a bond M–X, to give M–Y and X–H. It reacts, with no second one to help it, and energies have no zero-point term. A top is a path's highest saddle, and its barrier counts from the lowest minimum found before it, inside the film. A lowest value is among the few bonds that DFT repeated, and a typical one is a mean over about three near the potential's median. Energies over the free gas include the strain of making room in a cell of fixed volume, which a surface would spare, and which can outweigh the bonds' own energies in a dense film or for a large molecule. At a metal, Y usually ends among several cations, of which M is only one and needn't be the nearest, so a film's different bonds can give much the same products. In a silicate X may have no second Si, so that the reaction there cuts no bridge between two Si. These reactions missed our thin check against measurements: the lowest energies of reaction were about 1.1 eV (530%) too low, the measured ones lay between our lowest and typical ones, and one of three orders was wrong. In small molecules all four functionals put such tops about 0.2 eV (15%) under CCSD(T)'s, so their agreement doesn't bound the error. A typical value is also unsure by about 0.2 eV (11 to 27%), from the choice of bonds. In films with a metal, a harder search moved values by up to 0.4 eV (about half their size), and a large molecule's typical ones by far more."], "members": [{"member": "hydrogenated amorphous silicon carbide (SiC:H) with 42% H", "r²SCAN+rVV10": -0.84, "r²SCAN": -0.88, "rev-vdW-DF2": -0.77, "PBE0-D3(BJ)": -0.75}, {"member": "hydrogenated amorphous silicon carbonitride (SiCN:H) with 39% H", "r²SCAN+rVV10": -1.02, "r²SCAN": -1.06, "rev-vdW-DF2": -0.94, "PBE0-D3(BJ)": -0.94}, {"member": "organosilicate glass (SiCOH) with one methyl group to each Si", "r²SCAN+rVV10": -0.8, "r²SCAN": -0.84, "rev-vdW-DF2": -0.74, "PBE0-D3(BJ)": -0.75}, {"member": "organosilicate glass (SiCOH) with one methyl group to three Si", "r²SCAN+rVV10": -0.86, "r²SCAN": -0.89, "rev-vdW-DF2": -0.8, "PBE0-D3(BJ)": -0.79}, {"member": "organosilicate glass (SiCOH) with two methyl groups to three Si", "r²SCAN+rVV10": -0.81, "r²SCAN": -0.85, "rev-vdW-DF2": -0.76, "PBE0-D3(BJ)": -0.75}, {"member": "porous organosilicate glass (SiCOH) with two methyl groups to three Si", "r²SCAN+rVV10": -0.78, "r²SCAN": -0.81, "rev-vdW-DF2": -0.72, "PBE0-D3(BJ)": -0.71}], "agreement": {"margin": 0.1, "all methods": {"on_each_member's_sign": {"agree": 6, "disagree": 0}, "on_each_pair's_order": {"agree": 5, "disagree": 0, "too_close_to_tell": 10}}, "r²SCAN against r²SCAN+rVV10": {"on_each_member's_sign": {"agree": 6, "disagree": 0}, "on_each_pair's_order": {"agree": 5, "disagree": 0, "too_close_to_tell": 10}, "mean_difference": -0.0367, "mean_absolute_difference_as_percent_of_the_mean_size": 4.3, "mean_absolute_difference_in_changes_between_members_as_percent_of_their_mean_size": null}, "rev-vdW-DF2 against r²SCAN+rVV10": {"on_each_member's_sign": {"agree": 6, "disagree": 0}, "on_each_pair's_order": {"agree": 5, "disagree": 0, "too_close_to_tell": 10}, "mean_difference": 0.0633, "mean_absolute_difference_as_percent_of_the_mean_size": 7.4, "mean_absolute_difference_in_changes_between_members_as_percent_of_their_mean_size": null}, "PBE0-D3(BJ) against r²SCAN+rVV10": {"on_each_member's_sign": {"agree": 6, "disagree": 0}, "on_each_pair's_order": {"agree": 5, "disagree": 0, "too_close_to_tell": 10}, "mean_difference": 0.07, "mean_absolute_difference_as_percent_of_the_mean_size": 8.2, "mean_absolute_difference_in_changes_between_members_as_percent_of_their_mean_size": null}}}, {"quantity": "a typical top over the free gas, in eV", "methods_and_checks": ["Plane-wave PAW DFT in VASP 6.6.1, at Γ, in periodic amorphous cells with no surface, which a learned potential quenched or annealed and DFT relaxed. The learned potential PET-MAD searched the bonds, and r²SCAN+rVV10 repeated a few. The other methods are single points at its structures. A molecule H–Y splits across a bond M–X, to give M–Y and X–H. It reacts, with no second one to help it, and energies have no zero-point term. A top is a path's highest saddle, and its barrier counts from the lowest minimum found before it, inside the film. A lowest value is among the few bonds that DFT repeated, and a typical one is a mean over about three near the potential's median. Energies over the free gas include the strain of making room in a cell of fixed volume, which a surface would spare, and which can outweigh the bonds' own energies in a dense film or for a large molecule. At a metal, Y usually ends among several cations, of which M is only one and needn't be the nearest, so a film's different bonds can give much the same products. In a silicate X may have no second Si, so that the reaction there cuts no bridge between two Si. These reactions missed our thin check against measurements: the lowest energies of reaction were about 1.1 eV (530%) too low, the measured ones lay between our lowest and typical ones, and one of three orders was wrong. In small molecules all four functionals put such tops about 0.2 eV (15%) under CCSD(T)'s, so their agreement doesn't bound the error. A typical value is also unsure by about 0.2 eV (11 to 27%), from the choice of bonds. In films with a metal, a harder search moved values by up to 0.4 eV (about half their size), and a large molecule's typical ones by far more."], "members": [{"member": "hydrogenated amorphous silicon carbide (SiC:H) with 42% H", "note": "It's over 3 bonds.", "r²SCAN+rVV10": 2.59, "r²SCAN": 2.86, "rev-vdW-DF2": 2.55, "PBE0-D3(BJ)": 2.62}, {"member": "hydrogenated amorphous silicon carbonitride (SiCN:H) with 39% H", "note": "It's over 3 bonds.", "r²SCAN+rVV10": 2.17, "r²SCAN": 2.43, "rev-vdW-DF2": 2.15, "PBE0-D3(BJ)": 2.17}, {"member": "organosilicate glass (SiCOH) with one methyl group to each Si", "note": "It's over 2 bonds. Of the 3 typical bonds studied, the molecule splits at another bond first at 1.", "r²SCAN+rVV10": 2.25, "r²SCAN": 2.49, "rev-vdW-DF2": 2.26, "PBE0-D3(BJ)": 2.37}, {"member": "organosilicate glass (SiCOH) with one methyl group to three Si", "note": "It's over 3 bonds.", "r²SCAN+rVV10": 2.1, "r²SCAN": 2.31, "rev-vdW-DF2": 2.04, "PBE0-D3(BJ)": 2.17}, {"member": "organosilicate glass (SiCOH) with two methyl groups to three Si", "note": "It's over 3 bonds.", "r²SCAN+rVV10": 2.24, "r²SCAN": 2.46, "rev-vdW-DF2": 2.24, "PBE0-D3(BJ)": 2.33}, {"member": "porous organosilicate glass (SiCOH) with two methyl groups to three Si", "note": "It's over 3 bonds.", "r²SCAN+rVV10": 2.15, "r²SCAN": 2.32, "rev-vdW-DF2": 2.12, "PBE0-D3(BJ)": 2.23}], "agreement": {"margin": 0.1, "all methods": {"on_each_member's_sign": {"agree": 6, "disagree": 0}, "on_each_pair's_order": {"agree": 7, "disagree": 0, "too_close_to_tell": 8}}, "r²SCAN against r²SCAN+rVV10": {"on_each_member's_sign": {"agree": 6, "disagree": 0}, "on_each_pair's_order": {"agree": 7, "disagree": 0, "too_close_to_tell": 8}, "mean_difference": 0.228, "mean_absolute_difference_as_percent_of_the_mean_size": 10.1, "mean_absolute_difference_in_changes_between_members_as_percent_of_their_mean_size": 23.8}, "rev-vdW-DF2 against r²SCAN+rVV10": {"on_each_member's_sign": {"agree": 6, "disagree": 0}, "on_each_pair's_order": {"agree": 7, "disagree": 0, "too_close_to_tell": 8}, "mean_difference": -0.0233, "mean_absolute_difference_as_percent_of_the_mean_size": 1.2, "mean_absolute_difference_in_changes_between_members_as_percent_of_their_mean_size": 17.0}, "PBE0-D3(BJ) against r²SCAN+rVV10": {"on_each_member's_sign": {"agree": 6, "disagree": 0}, "on_each_pair's_order": {"agree": 7, "disagree": 0, "too_close_to_tell": 8}, "mean_difference": 0.065, "mean_absolute_difference_as_percent_of_the_mean_size": 2.9, "mean_absolute_difference_in_changes_between_members_as_percent_of_their_mean_size": 28.0}}}, {"quantity": "a typical barrier, in eV", "methods_and_checks": ["Plane-wave PAW DFT in VASP 6.6.1, at Γ, in periodic amorphous cells with no surface, which a learned potential quenched or annealed and DFT relaxed. The learned potential PET-MAD searched the bonds, and r²SCAN+rVV10 repeated a few. The other methods are single points at its structures. A molecule H–Y splits across a bond M–X, to give M–Y and X–H. It reacts, with no second one to help it, and energies have no zero-point term. A top is a path's highest saddle, and its barrier counts from the lowest minimum found before it, inside the film. A lowest value is among the few bonds that DFT repeated, and a typical one is a mean over about three near the potential's median. Energies over the free gas include the strain of making room in a cell of fixed volume, which a surface would spare, and which can outweigh the bonds' own energies in a dense film or for a large molecule. At a metal, Y usually ends among several cations, of which M is only one and needn't be the nearest, so a film's different bonds can give much the same products. In a silicate X may have no second Si, so that the reaction there cuts no bridge between two Si. These reactions missed our thin check against measurements: the lowest energies of reaction were about 1.1 eV (530%) too low, the measured ones lay between our lowest and typical ones, and one of three orders was wrong. In small molecules all four functionals put such tops about 0.2 eV (15%) under CCSD(T)'s, so their agreement doesn't bound the error. A typical value is also unsure by about 0.2 eV (11 to 27%), from the choice of bonds. In films with a metal, a harder search moved values by up to 0.4 eV (about half their size), and a large molecule's typical ones by far more."], "members": [{"member": "hydrogenated amorphous silicon carbide (SiC:H) with 42% H", "note": "It's over 3 bonds.", "r²SCAN+rVV10": 2.58, "r²SCAN": 2.6, "rev-vdW-DF2": 2.44, "PBE0-D3(BJ)": 2.62}, {"member": "hydrogenated amorphous silicon carbonitride (SiCN:H) with 39% H", "note": "It's over 3 bonds.", "r²SCAN+rVV10": 1.34, "r²SCAN": 1.34, "rev-vdW-DF2": 1.21, "PBE0-D3(BJ)": 1.4}, {"member": "organosilicate glass (SiCOH) with one methyl group to each Si", "note": "It's over 2 bonds. Of the 3 typical bonds studied, the molecule splits at another bond first at 1.", "r²SCAN+rVV10": 2.04, "r²SCAN": 2.04, "rev-vdW-DF2": 1.95, "PBE0-D3(BJ)": 2.11}, {"member": "organosilicate glass (SiCOH) with one methyl group to three Si", "note": "It's over 3 bonds.", "r²SCAN+rVV10": 2.46, "r²SCAN": 2.48, "rev-vdW-DF2": 2.35, "PBE0-D3(BJ)": 2.51}, {"member": "organosilicate glass (SiCOH) with two methyl groups to three Si", "note": "It's over 3 bonds.", "r²SCAN+rVV10": 2.55, "r²SCAN": 2.56, "rev-vdW-DF2": 2.46, "PBE0-D3(BJ)": 2.58}, {"member": "porous organosilicate glass (SiCOH) with two methyl groups to three Si", "note": "It's over 3 bonds.", "r²SCAN+rVV10": 2.48, "r²SCAN": 2.51, "rev-vdW-DF2": 2.43, "PBE0-D3(BJ)": 2.56}], "agreement": {"margin": 0.1, "all methods": {"on_each_member's_sign": {"agree": 6, "disagree": 0}, "on_each_pair's_order": {"agree": 9, "disagree": 0, "too_close_to_tell": 6}}, "r²SCAN against r²SCAN+rVV10": {"on_each_member's_sign": {"agree": 6, "disagree": 0}, "on_each_pair's_order": {"agree": 10, "disagree": 0, "too_close_to_tell": 5}, "mean_difference": 0.0133, "mean_absolute_difference_as_percent_of_the_mean_size": 0.6, "mean_absolute_difference_in_changes_between_members_as_percent_of_their_mean_size": 2.8}, "rev-vdW-DF2 against r²SCAN+rVV10": {"on_each_member's_sign": {"agree": 6, "disagree": 0}, "on_each_pair's_order": {"agree": 9, "disagree": 0, "too_close_to_tell": 6}, "mean_difference": -0.102, "mean_absolute_difference_as_percent_of_the_mean_size": 4.5, "mean_absolute_difference_in_changes_between_members_as_percent_of_their_mean_size": 7.6}, "PBE0-D3(BJ) against r²SCAN+rVV10": {"on_each_member's_sign": {"agree": 6, "disagree": 0}, "on_each_pair's_order": {"agree": 10, "disagree": 0, "too_close_to_tell": 5}, "mean_difference": 0.055, "mean_absolute_difference_as_percent_of_the_mean_size": 2.5, "mean_absolute_difference_in_changes_between_members_as_percent_of_their_mean_size": 4.5}}}, {"quantity": "a typical energy of reaction, in eV", "methods_and_checks": ["Plane-wave PAW DFT in VASP 6.6.1, at Γ, in periodic amorphous cells with no surface, which a learned potential quenched or annealed and DFT relaxed. The learned potential PET-MAD searched the bonds, and r²SCAN+rVV10 repeated a few. The other methods are single points at its structures. A molecule H–Y splits across a bond M–X, to give M–Y and X–H. It reacts, with no second one to help it, and energies have no zero-point term. A top is a path's highest saddle, and its barrier counts from the lowest minimum found before it, inside the film. A lowest value is among the few bonds that DFT repeated, and a typical one is a mean over about three near the potential's median. Energies over the free gas include the strain of making room in a cell of fixed volume, which a surface would spare, and which can outweigh the bonds' own energies in a dense film or for a large molecule. At a metal, Y usually ends among several cations, of which M is only one and needn't be the nearest, so a film's different bonds can give much the same products. In a silicate X may have no second Si, so that the reaction there cuts no bridge between two Si. These reactions missed our thin check against measurements: the lowest energies of reaction were about 1.1 eV (530%) too low, the measured ones lay between our lowest and typical ones, and one of three orders was wrong. In small molecules all four functionals put such tops about 0.2 eV (15%) under CCSD(T)'s, so their agreement doesn't bound the error. A typical value is also unsure by about 0.2 eV (11 to 27%), from the choice of bonds. In films with a metal, a harder search moved values by up to 0.4 eV (about half their size), and a large molecule's typical ones by far more."], "members": [{"member": "hydrogenated amorphous silicon carbide (SiC:H) with 42% H", "note": "It's over 3 bonds.", "r²SCAN+rVV10": -0.75, "r²SCAN": -0.79, "rev-vdW-DF2": -0.68, "PBE0-D3(BJ)": -0.67}, {"member": "hydrogenated amorphous silicon carbonitride (SiCN:H) with 39% H", "note": "It's over 3 bonds.", "r²SCAN+rVV10": -0.76, "r²SCAN": -0.81, "rev-vdW-DF2": -0.7, "PBE0-D3(BJ)": -0.69}, {"member": "organosilicate glass (SiCOH) with one methyl group to each Si", "note": "It's over 3 bonds.", "r²SCAN+rVV10": -0.7, "r²SCAN": -0.74, "rev-vdW-DF2": -0.63, "PBE0-D3(BJ)": -0.64}, {"member": "organosilicate glass (SiCOH) with one methyl group to three Si", "note": "It's over 3 bonds.", "r²SCAN+rVV10": -0.67, "r²SCAN": -0.7, "rev-vdW-DF2": -0.61, "PBE0-D3(BJ)": -0.6}, {"member": "organosilicate glass (SiCOH) with two methyl groups to three Si", "note": "It's over 3 bonds.", "r²SCAN+rVV10": -0.74, "r²SCAN": -0.77, "rev-vdW-DF2": -0.67, "PBE0-D3(BJ)": -0.67}, {"member": "porous organosilicate glass (SiCOH) with two methyl groups to three Si", "note": "It's over 3 bonds.", "r²SCAN+rVV10": -0.68, "r²SCAN": -0.7, "rev-vdW-DF2": -0.61, "PBE0-D3(BJ)": -0.61}], "agreement": {"margin": 0.1, "all methods": {"on_each_member's_sign": {"agree": 6, "disagree": 0}, "on_each_pair's_order": {"agree": 0, "disagree": 0, "too_close_to_tell": 15}}, "r²SCAN against r²SCAN+rVV10": {"on_each_member's_sign": {"agree": 6, "disagree": 0}, "on_each_pair's_order": {"agree": 0, "disagree": 0, "too_close_to_tell": 15}, "mean_difference": -0.035, "mean_absolute_difference_as_percent_of_the_mean_size": 4.9, "mean_absolute_difference_in_changes_between_members_as_percent_of_their_mean_size": null}, "rev-vdW-DF2 against r²SCAN+rVV10": {"on_each_member's_sign": {"agree": 6, "disagree": 0}, "on_each_pair's_order": {"agree": 0, "disagree": 0, "too_close_to_tell": 15}, "mean_difference": 0.0667, "mean_absolute_difference_as_percent_of_the_mean_size": 9.3, "mean_absolute_difference_in_changes_between_members_as_percent_of_their_mean_size": null}, "PBE0-D3(BJ) against r²SCAN+rVV10": {"on_each_member's_sign": {"agree": 6, "disagree": 0}, "on_each_pair's_order": {"agree": 0, "disagree": 0, "too_close_to_tell": 15}, "mean_difference": 0.07, "mean_absolute_difference_as_percent_of_the_mean_size": 9.8, "mean_absolute_difference_in_changes_between_members_as_percent_of_their_mean_size": null}}}]}